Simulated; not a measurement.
{"property": "capture of carriers at a defect's level", "host": "rutile SnO₂", "formula": "SnO2", "space_group": "P4_2/mnm", "defect": "Mg on a site of Sn", "symbol": "Mg_Sn", "level": "(0/-1)", "series": ["Capture at the levels of Mg_Sn in rutile SnO₂", "Capture at the (0/-1) level of Mg_Sn in rutile SnO₂, alone and with a neighbouring defect", "Capture at the (0/-1) level of defects on a site of Sn in rutile SnO₂", "Capture at the (0/-1) level of Mg on a cation's site, in several hosts"], "method": "Every value is calculated by DFT, and not measured, in our plane-wave PAW DFT code. Each is under its method's name: the screened hybrid HSE06; DD-r²SCAN, which is r²SCAN with a share of 1/ε∞ = 0.243 of unscreened exact exchange; the middle-range hybrid HISS; or plain r²SCAN, whose gap is too narrow. The cell has 120 sites, on r²SCAN's lattice, with one mean-value k-point and smooth cutoffs centred on 510 eV (HSE06 and HISS) and 540 eV (DD-r²SCAN and r²SCAN). Each charge's start came from a search of many sites, shapes and spins in r²SCAN and HSE06, on an earlier build. HSE06 relaxed those starts. To find two states that a downhill path joins, one charge's structure is then given the other charge and relaxed. Each method relaxed both states at those spins, and followed each along the line through the minima, with closed shells kept unpolarised. Lower electronic states were searched for at both minima's structures, and not at the other points. The points take a looser SCF tolerance than the default, which moved a test's energy by under 0.2 meV. Where the carrier leaves its orbital on the defect, the difference of the two curves is extended as a straight line. Levels have Kumagai and Oba's correction (Phys. Rev. B 89, 195205), and count from that method's own band edges. The ions beyond the cell are added, as a second vibration that a point charge displaces, to the relaxation energies, Huang–Rhys factors, light, barriers and cross-sections. Cross-sections follow Alkauskas, Yan and Van de Walle (Phys. Rev. B 90, 075202), on each method's anharmonic curves. All take HSE06's electron–phonon coupling with the bands within 26 meV of the edge, uncorrected for the cell's charge, and a point charge's Sommerfeld factor at HSE06's harmonic mean mass. That analysis is by our own code. There is no spin–orbit coupling, dispersion term, vibrational entropy or narrowing of the gap by vibrations.", "lab_check": {"result": "This kind missed most of the marks that were set before it was compared with measurements. Only its levels passed. The figures are HSE06's, mostly for Si, Ge and GaN, and no gate oxide or silicon nitride was checked.", "levels": "Passed in HSE06 and DD-r²SCAN, and missed in the other two. 55 of 57 were found, and missed by 0.13 eV on average (10% of the gap), and by up to 0.67. DD-r²SCAN's missed by 0.13, HISS's by 0.18 and r²SCAN's by 0.28. Differences within a host missed by 0.14 eV, which is 90% of their mean size, though those over 0.2 eV had the right sign in 93% of pairs. The only three in oxides (Ga₂O₃ and ZnO) were all about 0.4 eV too shallow (34 to 71% of their depth). HSE06's gaps of GaN and AlN are 8% too narrow, and the other hybrids' 5 to 16% too wide. Oxides' gaps may be further off.", "relaxation_energies": "Missed. 20 were too large by 0.17 eV on average (53% of the measured mean), as an offset and not a factor, and the other hybrids' were larger still. In GaN about 0.07 eV of that comes from how the measured ones are defined. Changes within a host were good to 28%, and those over 0.1 eV had the right sign in 96% of pairs. Ten phonon energies were 37% too low, largely as they leave out the ions beyond the cell.", "light": "Missed. All 16 energies were too low, by 0.45 eV on average (17%; DD-r²SCAN's missed by 12% and HISS's by 11%) and by up to 1.3 in ZnO, though changes over 0.2 eV within a host all had the right sign. Ten widths in GaN were within 11% on average, but their order was unreliable.", "cross_sections": "Missed badly. 30 of 44 got a value. The 16 that release under three times their relaxation energy were off by a median factor of 10, and by up to 10⁵. The other 14 were off by a median factor of about 6,000, and by up to 10¹⁰ or more, nearly all too low, as were all 7 at attractive centres.", "barriers": "Missed. The cross-sections' own had a value for only 11, which missed by 0.02 eV on average, or as much as their size. Of the 16 classical barriers on the curves, 8 were under 0.1 eV, and the rest were 0.12 to 2.3 eV. So a high barrier or a small cross-section here doesn't show that the real capture is slow."}, "known_error": "A random sample, of 69 levels of 25 defects, was repeated in HSE06 in a cell about twice as large, at one k-point. In gaps over 2 eV the levels moved by 0.3% of the gap on average, the relaxation energies by 1.5% of their mean and the barriers by 5% of theirs. In narrower gaps those were 1.3%, 7% and 27%, the last mostly in a few cases. Cross-sections typically moved under twofold, but at worst by over 10⁵ (in Ge). By the later, fuller set of those repeats, about one in nine distances between the minima, and one in seven Huang–Rhys factors, moved by 10% or more. Searching 26 crossings in all coordinates changed their barriers by about 20% of their mean, and lowered 5 by over 0.1 eV. In a small cell, VASP's HSE06 repeated 172 sums of the two relaxation energies to 0.3% of their mean in the wider gaps, and to 0.5% in the narrower. In one more it ended in another electronic state, and was 55% higher. A barrier that rests on an extended curve is rough. Searching 61 defects again, with three times the random moves, found a lower state at 7 of their 183 stable charges (4%).", "definitions": "Q is the mass-weighted distance along the straight line from the higher charge's minimum (x = 0) to the lower's (x = 1). A charge's relaxation energy is its energy at the other's structure above its own minimum. Its phonon energy is from the cell's curvature along Q about that minimum, and its Huang–Rhys factor counts the phonons in its relaxation. A barrier on the curves is the least classical energy at which the two states meet, with the carrier at its band's edge. Tunnelling or a crossing off the line can make a real activation energy far lower, and a repulsive centre's field adds to it. Marcus's is (released − λ)²/4λ, for the mean relaxation energy λ, where the two are within twofold. A capture is inverted if it releases more than the final charge's relaxation energy. Light's energies are vertical ones, between the level and that band's edge. They're given where they lie in the gap and both charges keep the carrier on the defect, and don't show that it glows. A width is at half height, for a Gaussian. It takes one vibration along the line for all those in the cell, and so is narrower than they would give wherever soft and stiff ones both take part. A cross-section is for direct capture by many phonons alone, into one final structure, and is the coefficient over √(3kT/m), with the density-of-states mass. It leaves out capture through excited or hydrogen-like states, other vibrations, Auger capture and light, so a real one can be far larger. The carrier is taken to be in its band, though many oxides trap holes by themselves. A host's atom between the sites, with an empty site beside it, has sometimes just swung aside by about 1 Å, with its bonds whole. A small v is a vacancy.", "notes_with_values_in_HSE06_unless_they_name_another_method": ["Some of these results are doubtful; see the notes after them."], "band_gap_eV": {"HSE06": 2.86, "DD-r²SCAN": 3.99, "HISS": 4.05, "r²SCAN": 1.78}, "level_above_valence_band_eV": {"HSE06": 0.94, "DD-r²SCAN": 1.62, "HISS": 1.63, "r²SCAN": 0.04}, "distance_between_the_minima_u½Å": {"HSE06": 3.07, "DD-r²SCAN": 3.15, "HISS": 3.24, "r²SCAN": 0.72}, "longest_move_of_an_atom_Å": {"HSE06": 0.17, "DD-r²SCAN": 0.18, "HISS": 0.19, "r²SCAN": 0.02}, "part_of_each_relaxation_energy_from_ions_beyond_the_cell_eV": 0.28, "states": [{"charge": 0, "net_spin_μB": 2, "structure_in_HSE06": "One Mg lies on a 6-fold site of Sn, with 6 O at 2.00 to 2.21 Å.", "relaxation_energy_eV": {"HSE06": 0.91, "DD-r²SCAN": 1.23, "HISS": 1.39, "r²SCAN": 0.31}, "phonon_energy_meV": {"HSE06": 27, "DD-r²SCAN": 29, "HISS": 29, "r²SCAN": 22}, "Huang_Rhys_factor": {"HSE06": 27.0, "DD-r²SCAN": 37.0, "HISS": 42.0, "r²SCAN": 5.0}}, {"charge": -1, "net_spin_μB": 1, "structure_in_HSE06": "One Mg lies on a 6-fold site of Sn, with 6 O at 2.02 to 2.20 Å.", "relaxation_energy_eV": {"HSE06": 1.27, "DD-r²SCAN": 1.39, "HISS": 1.47, "r²SCAN": 0.33}, "phonon_energy_meV": {"HSE06": 32, "DD-r²SCAN": 33, "HISS": 33, "r²SCAN": 28}, "Huang_Rhys_factor": {"HSE06": 34.0, "DD-r²SCAN": 37.0, "HISS": 40.0, "r²SCAN": 5.3}}], "electron_capture": {"reaction": "Mg_Sn(0) + e⁻ → Mg_Sn(-1)", "centre": "neutral", "energy_released_eV": {"HSE06": 1.92, "DD-r²SCAN": 2.37, "HISS": 2.42, "r²SCAN": 1.74}, "barrier_rests_on_an_extended_curve_in": "HSE06, DD-r²SCAN and r²SCAN", "barrier_on_the_curves_eV": {"HSE06": 0.07}, "Marcus's_barrier_eV": {"HSE06": 0.16, "DD-r²SCAN": 0.21, "HISS": 0.17, "r²SCAN": 1.56}, "emitted_light_eV": {"HSE06": 0.65, "DD-r²SCAN": 0.98, "HISS": 0.95, "r²SCAN": 1.41}, "its_width_at_0_K_eV": {"DD-r²SCAN": 0.55, "HISS": 0.56, "r²SCAN": 0.36}, "absorbed_light_that_frees_the_carrier_eV": {"HSE06": 2.83, "DD-r²SCAN": 3.6, "HISS": 3.81}, "doubts_on_the_cross_section": "The coupling along the line is very weak, as it is where symmetry forbids it, so other vibrations, or a band just past the edge, may carry the capture. The coupling was taken at a minimum beyond the stretch over which the curves follow one orbital, so it may be another orbital's.", "direct_multiphonon_cross_section_at_300_K_cm²": {"HSE06": 7.7e-21, "DD-r²SCAN": 9.2e-22, "HISS": 1.1e-21, "r²SCAN": "under 1e-24"}, "its_range_among_the_hybrids_in_decades": 0.9, "in_HSE06": {"coupling_eV_per_u½Å": 0.0004, "coupling_taken_at": "Mg_Sn(0)", "Sommerfeld_factor_at_300_K": 1.0, "coefficient_at_300_K_cm³_per_s": 1.9e-13, "cross_section_cm²": {"150 K": 4.4e-21, "450 K": 1.1e-20}, "its_activation_energy_near_300_K_eV": 0.02}}, "hole_capture": {"reaction": "Mg_Sn(-1) + h⁺ → Mg_Sn(0)", "centre": "attractive", "energy_released_eV": {"HSE06": 0.94, "DD-r²SCAN": 1.62, "HISS": 1.63, "r²SCAN": 0.04}, "barrier_rests_on_an_extended_curve_in": "HSE06, DD-r²SCAN and HISS", "barrier_on_the_curves_eV": {"HSE06": 0.0, "DD-r²SCAN": 0.03, "HISS": 0.01, "r²SCAN": 0.06}, "Marcus's_barrier_eV": {"HSE06": 0.01, "DD-r²SCAN": 0.02, "HISS": 0.01, "r²SCAN": 0.06}, "emitted_light_eV": {"DD-r²SCAN": 0.39, "HISS": 0.24}, "absorbed_light_that_frees_the_carrier_eV": {"HSE06": 2.21, "DD-r²SCAN": 3.01, "HISS": 3.1, "r²SCAN": 0.37}, "doubts_on_the_cross_section": "The coupling was taken at a minimum beyond the stretch over which the curves follow one orbital, so it may be another orbital's. A value over 3.1e-14 cm² passes what s-wave scattering allows at 300 K, so it only shows that the capture is very fast.", "direct_multiphonon_cross_section_at_300_K_cm²": {"HSE06": 4.7e-13, "DD-r²SCAN": 2.6e-13, "HISS": 3.7e-13, "r²SCAN": 7.4e-15}, "its_range_among_the_hybrids_in_decades": 0.3, "in_HSE06": {"coupling_eV_per_u½Å": 0.037, "coupling_taken_at": "Mg_Sn(0)", "Sommerfeld_factor_at_300_K": 17.0, "coefficient_at_300_K_cm³_per_s": 4.6e-06, "cross_section_cm²": {"150 K": 1.1e-12, "450 K": 2.7e-13}, "its_activation_energy_near_300_K_eV": -0.03}}, "agreement_between_methods": {"the_level_lies": {"in the gap's lower half": "HSE06, DD-r²SCAN, HISS and r²SCAN"}, "the_lower_barrier_on_the_curves_is": {"the hole's": "HSE06, DD-r²SCAN, HISS and r²SCAN"}, "the_electron's_capture_is": {"inverted": "HSE06, DD-r²SCAN, HISS and r²SCAN"}, "the_hole's_capture_is": {"inverted": "HSE06, DD-r²SCAN and HISS", "not inverted": "r²SCAN"}, "range_of_λ_among_the_hybrids_as_percent_of_its_mean": 26}, "atoms_in_HSE06": {"orbital_that_takes_the_carrier": "By Löwdin's projections at x = 0.5 and one k-point, which can make like atoms differ, it has 77% on O5 (mostly p), and 2% on the half of the atoms that is furthest from the defect.", "bonds_and_near_distances_that_change_most_Å_from_0_to_-1": ["Sn1–O5 2.179 → 2.009", "Sn2–O5 2.156 → 1.991", "O5–Mg1 2.215 → 2.100", "Sn2–O8 2.012 → 2.106", "O1–Mg1 2.005 → 2.092", "Sn1–O7 2.027 → 2.098"], "columns": "atom | place at x = 0, in Å from the defect's middle | move to x = 1, in Å | moments at x = 0 and 1, in μB | Bader charges likewise", "nearest_atoms": ["Mg1 | 0.00 0.00 0.00 | -0.08 0.08 0.07 | 0.01 0.01 | 1.76 1.76", "O1 | 0.80 -0.80 -1.66 | -0.02 0.02 0.02 | 0.00 0.01 | -1.37 -1.35", "O2 | 0.80 -0.80 1.66 | -0.01 0.00 0.00 | 0.00 0.00 | -1.37 -1.38", "O3 | -1.62 -1.28 0.00 | -0.01 -0.02 -0.02 | 0.04 0.02 | -1.34 -1.34", "O4 | 1.26 1.64 0.00 | 0.03 0.00 -0.02 | 0.04 0.02 | -1.34 -1.34", "O5 | -1.08 1.09 1.60 | 0.01 -0.01 0.03 | 0.86 0.00 | -0.78 -1.36", "O6 | -1.08 1.09 -1.60 | -0.01 0.01 -0.01 | 0.86 0.85 | -0.78 -0.78", "Sn1 | -0.06 0.07 3.23 | -0.09 0.09 -0.08 | 0.01 0.00 | 2.62 2.63", "Sn2 | -2.61 2.61 1.60 | 0.12 -0.12 0.01 | 0.01 0.00 | 2.62 2.62", "O7 | 0.80 -0.79 4.85 | -0.03 0.03 -0.05 | 0.00 0.00 | -1.32 -1.32", "O8 | -4.02 4.04 1.59 | 0.05 -0.06 0.00 | 0.00 0.00 | -1.32 -1.31"]}, "curves_in_HSE06": {"columns": "x | Q in u½Å | the cell's energy in eV above its own minimum, of Mg_Sn(0) | of Mg_Sn(-1). Brackets mark a point that the curve leaves out, as one charge's electrons are changing their state there or before it, and a dash one that wasn't obtained.", "points": ["-1.80 | -5.53 | 2.596 | –", "-1.31 | -4.02 | 1.393 | –", "-0.85 | -2.60 | 0.594 | –", "-0.41 | -1.25 | 0.139 | (1.241)", "0.00 | 0.00 | 0.000 | (0.992)", "0.25 | 0.77 | 0.053 | 0.596", "0.50 | 1.54 | 0.209 | 0.274", "0.75 | 2.30 | 0.443 | 0.071", "1.00 | 3.07 | (0.633) | 0.000", "1.35 | 4.16 | (0.861) | 0.156", "1.69 | 5.19 | (1.335) | 0.620", "2.01 | 6.19 | (2.133) | 1.423", "2.34 | 7.19 | – | 2.627"]}, "host_crystal": {"primitive_cell_Å": ["0.0000 0.0000 3.2007", "4.7596 0.0000 0.0000", "0.0000 4.7596 0.0000"], "supercell_matrix": [[-2, 2, -1], [2, -1, -2], [-2, -2, 1]], "nearest_image_Å": 12.4, "means_over_directions_in_r²SCAN": {"optical_permittivity": 4.12, "static_permittivity": 11.2, "mean_longitudinal_optical_phonon_meV": 79}, "masses_of_one_band_and_valley_in_HSE06": {"electron": {"density_of_states": 0.23, "harmonic_mean": 0.23}, "hole": {"density_of_states": 1.4, "harmonic_mean": 1.4}}}, "notes_on_the_results": {"notes_with_values_in_HSE06_unless_they_name_another_method": ["In r²SCAN the search's lowest Mg_Sn(0) had a net spin of 0 μB, but that method's values here are at HSE06's spin.", "At the other charge's structure Mg_Sn(0) has a lower electronic state than the one whose values are given: by 0.07 eV in r²SCAN (net spin 0 μB).", "In HSE06 and DD-r²SCAN the carrier changes its orbital on the defect between the minima. The curves keep to one orbital, so barriers beyond that change are less sure.", "In r²SCAN part of the carrier's orbital lies far from the defect's middle, so its values may depend on the cell's size."]}, "run_times": ["HSE06 relaxation and search for lower electronic states in our DFT code, 3 runs (120 atoms): 20 to 28 s each on one H100.", "HSE06 in our DFT code: both charges' relaxations, the points of both curves, and the searches for lower electronic states (120 atoms): 154 s on one H100.", "HSE06 relaxation of the perfect supercell, and band edges in the primitive cell, in our DFT code (120 atoms): 16 s on one H200.", "HSE06 electron–phonon couplings with the band edges in our DFT code (120 atoms): 127 s on one H100.", "DD-r²SCAN in our DFT code: both charges' relaxations, the points of both curves, and the searches for lower electronic states (120 atoms): 210 s on one H100.", "DD-r²SCAN relaxation of the perfect supercell, and band edges in the primitive cell, in our DFT code (120 atoms): 12 s on one H200.", "HISS in our DFT code: both charges' relaxations, the points of both curves, and the searches for lower electronic states (120 atoms): 222 s on one H100.", "HISS relaxation of the perfect supercell, and band edges in the primitive cell, in our DFT code (120 atoms): 22 s on one H200.", "r²SCAN in our DFT code: both charges' relaxations, the points of both curves, and the searches for lower electronic states (120 atoms): 1,049 s on 32 vCPUs (AMD EPYC 9755).", "r²SCAN relaxation of the perfect supercell, and band edges in the primitive cell, in our DFT code (120 atoms): 14 s on 32 vCPUs (Intel Xeon)."]}